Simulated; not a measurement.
{"formula": "YScAl6", "space_group": "P-6m2", "property": "optical response and colour of a metal", "method": {"name": "r²SCAN", "program": "dft", "known_error": "In our tests on 21 metals, its reflectance near 633 nm missed the measured one by 4 percentage points in the median, but by 19 to 28 in copper, TiN and AuAl₂, and in an earlier test by 38 in VN."}, "notes": ["The spectrum is that of independent particles, without local fields or spin–orbit coupling. The free electrons' damping isn't calculated, but taken as 0.1 eV. The transitions between bands are smeared by 0.1 eV, and their lifetimes, which would smooth peaks and dips, are left out.", "A reflectance is a flat surface's at normal incidence, and the colour is that of its mirror reflection in daylight. They and ε are means over polarisations. The film is free-standing and has that mean ε, and the sunlight is AM1.5G. The sphere is far smaller than the wavelength, and a value for a range is a mean over photon energy.", "The lowest plasmon is taken as the first energy at which ε₁ rises through zero with an ε₂ under 2, or under 5 if that zero is sharp. The strongest peak of energy loss can lie far higher. Over 8 eV ε₁ often grazes zero, so the plasmon can be many eV wide, and another zero could have counted. Its energy hasn't been tested against measurement."], "structure": {"cell": {"a": 6.087, "c": 4.594}, "sites": [["Y", "1a", 0, 0, 0], ["Sc", "1d", "1/3", "2/3", 0.5], ["Al", "3j", 0.5132, 0.4868, 0], ["Al", "3k", 0.8146, 0.1854, 0.5]], "relaxed_in": "r²SCAN", "starting_structure": "a calculated one from the Open Quantum Materials Database"}, "values": {"unscreened_plasma_energy_of_free_electrons_eV": 4.58, "least_unscreened_plasma_energy_over_polarisations_eV": 4.14, "polarisation_of_plasmon_and_onset": "along c", "lowest_plasmon_eV": 14.97, "interband_onset_eV": null, "reflectance_percent": {"450 nm": 61, "550 nm": 58, "633 nm": 59, "650 nm": 59}, "permittivity_at_633_nm": {"ε1": 2.1, "ε2": 30}, "interband_ε2": {"0.5 eV": 49, "0.75 eV": 29, "1 eV": 32, "1.25 eV": 31, "1.5 eV": 30, "2 eV": 29, "3 eV": 23, "5 eV": 8.1}, "colour_CIELAB": {"L*": 81, "a*": 1, "b*": -2, "C*": 2}, "sunlight_absorbed_by_an_opaque_piece_percent": 39, "daylight_through_a_10_nm_film_percent": 15, "width_of_hyperbolic_range_eV": 0.0, "absorption_of_a_small_sphere_in_water_um2_per_um3": {"400 to 700 nm": 9.9, "700 to 1350 nm": 4.2}, "mean_interband_ε2_from_800_to_2500_nm": 33}, "ground_state": {"method": "r²SCAN", "program": "dft", "energy_above_hull_meV_per_atom": 47, "magnetic_order": "none"}, "notes_on_the_results": {"notes": ["The free electrons' plasma energy is 4.58 eV (4.1 across c and 5.4 along c). The plasmon is given for light polarised along c, where the crystal conducts best. That polarisation's ε₁ first rises through zero at 1.22 eV, but with an ε₂ of 29 that is too damped to count as a plasmon. The lowest zero that is sharp, or has little loss, is the plasmon at 14.97 eV.", "For light polarised along c, the ε₂ of the transitions between bands is already over 1 at 0.3 eV, the lowest energy that is looked at, so no onset is given. A clear window, in which it stays under 1 just above the plasmon, is looked for only where the plasmon lies under 5 eV.", "At 633 nm, by axis, ε is 3.7 + 30i across c and −0.88 + 30i along c. Depending on the polarisation, it reflects 58% across c and 60% along c, a contrast of 2 points.", "The absorption of a small sphere of it in water has no strong, clear peak between 0.5 and 5 eV, but rises to 50 μm² per μm³ by 5 eV. The sphere's plasmon needs ε₁ near −3.5 and a small ε₂.", "From 0.74 eV to 1.21 eV, ε₁ is negative for one polarisation and positive for another, and that is the widest of several such stretches. But to count as hyperbolic it has to be larger in size than ε₂ in both, and no such range is 0.05 eV wide. Within that stretch it comes nearest at 0.84 eV, where ε is 11 + 34i across c and −27 + 35i along c."]}, "run_times": {"this_property": ["r²SCAN single point with independent-particle optics (8 atoms, 490 k-points, 75 bands, k·p interpolation between the k-points): 52 s on 4 vCPUs (AMD EPYC)."]}}